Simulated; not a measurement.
{"formula": "Ca3Ni4In4", "space_group": "I-43m", "property": "surface energy and work function", "of": {"face": "(2 1 1)", "terminations": ["In, with 2 In at 0.67 Å beneath it as cut", "CaNiIn, with 2 Ni at 0.72 Å beneath it as cut"]}, "method": {"name": "r²SCAN on a slab", "program": "dft", "known_error": "In our r²SCAN tests, work functions were 0.2 eV too low on average and up to 0.7 (37 faces of 16 crystals), and five elements' mean surface energies within 21% of measurement; compounds' are untested."}, "notes": ["The slab has no spin, so any moment that Ni would take up at the face is left out.", "The surface stress is rough: in our test on one face of a metal, it went from 0.8 to 1.9 N/m with the mesh and the thickness.", "The cut breaks 19.1 Ca–In (3.19 to 3.62 Å), 8.2 Ni–In (2.48 to 2.62 Å), 6.8 Ca–Ni (3.24 Å), 5.5 Ca–Ca (3.87 Å) and 4.1 Ni–Ni (2.48 Å) bonds per nm², for the two new faces together.", "The slab's two sides differ, so its energy and stress are their means, and any pair of numbers is in the order of the terminations.", "The slab is bare and stoichiometric. A learned potential (PET-OMat) chose its cut and starting positions, from which r²SCAN relaxed it, with its middle held. A reconstruction may have been missed, and no other thickness was tried."], "structure": {"cell": {"a": 7.738}, "sites": [["Ca", "6b", 0, 0.5, 0.5], ["Ni", "8c", 0.1134, 0.1134, 0.1134], ["In", "8c", 0.2983, 0.2983, 0.2983]], "relaxed_in": "r²SCAN", "starting_structure": "a calculated one from the Alexandria database", "slab": {"atoms": 44, "thickness_A": 12.6, "surface_cell": {"a": 6.7, "b": 10.94, "gamma": 90.0}}}, "values": {"mean_surface_energy_J_per_m2": 1.1, "work_function_eV": [3.69, 3.26], "mean_tensile_surface_stress_averaged_over_directions_N_per_m": 0.9, "outer_atoms_move_out_from_slab_middle_A": [{"In": 0.03}, {"Ni": -0.27, "In": 0.12, "Ca": -0.16}]}, "ground_state": {"method": "r²SCAN", "program": "dft", "energy_above_hull_meV_per_atom": 15, "magnetic_order": "none"}, "notes_on_the_results": {"notes": ["Another cut of this face gives 1.05 J/m², as the mean of its two sides."]}, "run_times": {"this_property": ["The learned potential PET-OMat, first guess at the structure, which DFT may not use (11 atoms): 7 s on 4 vCPUs (AMD EPYC).", "The learned potential PET-OMat, screening and relaxations of candidate slabs, 3 runs (at most 112 atoms): from 62 s (1 face) to 3.1 min (8 faces) on 16 vCPUs, summing to 6.1 min.", "r²SCAN relaxation in a fixed cell, 6 runs (cell with vacuum): from 30 s (22 atoms, 36 k-points, 4 steps) to 3.3 min (44 atoms, 24 k-points, 4 steps) on 16 vCPUs, summing to 10 min.", "r²SCAN single point, 7 runs: from 30 s (33 atoms, 49 k-points, cell with vacuum) to 4.7 min (44 atoms, 45 k-points, cell with vacuum) on 16 vCPUs (Intel Xeon), summing to 17 min.", "r²SCAN single point, 2 runs (11 atoms): 2.8 min (833 k-points) and 3.8 min (972 k-points) on 4 vCPUs (Intel Xeon).", "Together these used 9.3 vCPU-hours.", "These runs were for 6 cuts of its faces together."]}}